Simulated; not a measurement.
{"property": "core-level binding energies and their shifts (XPS)", "surface": "aminated monoclinic HfO₂(001), with 3.8 bridging NH₂ and 3.8 bridging OH per nm²", "species": "MoO2Cl2 (dichlorodioxomolybdenum), adsorbed whole. Its Mo is bonded to 1 O of the surface; 1 of its Cl is bonded to 1 Hf of the surface. It accepts 3 hydrogen bonds.", "structure_from": "r²SCAN+rVV10 in our DFT code relaxed it, after a search with a learned potential. It's the lowest structure found in which the adsorbate stays whole, and its reactions, which may lead lower, weren't searched for. In that functional it lies at -1.93 eV from the clean slab and the free adsorbate.", "series": ["Core levels after adsorption of compounds of Mo on aminated monoclinic HfO₂(001), with 3.8 bridging NH₂ and 3.8 bridging OH per nm², changing the ligands", "Core levels after adsorption of MoO2Cl2 on monoclinic HfO₂(001), changing how the surface is ended"], "slab": "The slab was cut from the bulk crystal, with 4 trilayers, of which the lowest is held. NH₃ was split on it, at places that were sought with the learned potential PET-MAD and ranked in r²SCAN+rVV10. Its back has the same ending, which is held too. Here its cell has 24 H, 8 N, 66 O, 32 Hf, Mo and 2 Cl in all, on 1.06 nm², which makes 0.95 of the added species per nm². The clean face is metastable, as a rearranged form of a slab of 128 atoms lies about 0.5 eV lower in r²SCAN+rVV10.", "definition": "A binding energy is the energy that takes one electron out of that atom's core shell, with the other electrons relaxed and the nuclei held, as in the main line of an X-ray photoelectron spectrum (XPS). It counts from the clean face's vacuum level, with the substrate's own lines held where they are on the clean face, as spectra are aligned in practice. A measured spectrum counts from the sample's Fermi level, and so lies several eV lower, so it's the distances between the lines here, the substrate's included, that compare with one. A shift is this line less the other, so that a positive one is a higher binding energy. Its initial-state part is the change in the depth of the shell's Kohn–Sham level without a hole, and its final-state part is the rest, which is negative where the hole is better screened. Satellites, multiplets and vibrations are left out.", "method": "Plane-wave PAW DFT in VASP 6.6.1, in r²SCAN, HSE06 and PBEsol, all on that one structure, with a cutoff of 450 eV, real-space projectors, Gaussian smearing of 0.05 eV, the Γ point, and the Coulomb kernel cut off across the vacuum. The PAW files are H, N_GW, O, Hf_sv_GW, Mo_sv and Cl_GW. Each energy is the difference of two self-consistent total energies, with and without the hole (ΔSCF). The hole is spherical and has no spin, and the rest of the core is frozen. The runs have no spin. The electron leaves the slab. Our own classical correction turns the thin slab, with a hole in every cell, into a thick solid with one hole. It treats the hole as a charge in a layered dielectric (after Komsa and Pasquarello, Phys. Rev. Lett. 110, 095505, 2013), whose permittivity is the slab's own answer to a field in r²SCAN. With a hole the bands' fillings are held, with few or no empty bands, so VASP's warnings of too few bands and of their order are expected. The energy is minimised until a step gains under 3 meV, or for at most 16 steps (twice, if those still gain over 30), in PBEsol from the ground state's orbitals, and then in each other functional from the last one's. That aims at the state which grows out of the ground state, though where the hole pulls an empty level down, electrons can drift into it. Charges are Bader's, from critic2, and count the hole's own. They're only a rough guide to a shift, since a hole makes its atom's basin swell, and the border between two atoms of one element moves easily. So a species' gain of Bader electrons overstates what the hole draws from the slab, most of all where its atom is bonded to the surface. A bond here is a distance within about 0.4 Å of the sum of two covalent radii.", "scale": "", "known_errors": "Our lab check was on OH, water and small molecules on oxides, half of them on TiO₂. r²SCAN missed 14 measured shifts between two lines of one element in one sample by 0.30 eV on average, or 11% of their mean size (HSE06 by 0.31 eV and PBEsol by 0.29 eV), and by 1.1 at most, and had the right sign in 14 of the 14 of 0.2 eV or more. It missed 4 distances between lines of unlike elements by 0.34 eV on average, or 0.16% (HSE06 by 0.26 eV and PBEsol by 0.53 eV), and by 0.5 at most. That met our own marks. It had no case like this one, with such a species on this sort of substrate, so these values' errors may be larger. A transition metal's own line in a compound is less sure: r²SCAN missed 6 measured shifts of Ti, Cr, Fe and Co between gases by 0.45 eV on average, or 18% (HSE06 by 0.30 eV). The scale of Mo and Hf is set in a metallic crystal, and carries over to other materials less well. On such scales r²SCAN's binding energies of gases were off from measurements by -0.1 to +0.1 eV for Sn, -1.2 to -0.3 eV for Ti, -1.1 to -0.3 eV for Cr, +0.3 to +0.4 eV for Fe and +0.2 to +0.9 eV for Co (at most 0.3%), and no other element was tested. A distance between such a line and another element's has that error too, and shifts between like compounds should be surer. On the molecules by which we chose the PAW files, r²SCAN's shifts differed on average from those of all-electron PySCF, whose whole core relaxes, by 0.17 eV for Mo (3%; 4 molecules; 0.04 eV in the final-state part alone), 0.09 eV for Cl (3%; 7 molecules; 0.03 eV in the final-state part alone), 0.03 eV for O (2%; 8 molecules; 0.05 eV in the final-state part alone) and 0.04 eV for Hf (2%; 3 molecules; 0.25 eV in the final-state part alone). In tests on a few insulators and semiconductors, a line moved by 0.03 eV on average and 0.16 at most with the holes twice as far apart, at the same coverage (21 holes, in PBEsol); by 0.03 eV on average and 0.10 at most with a thicker slab (9 holes, in PBEsol); by 0.01 eV on average and 0.08 at most with a finer k-mesh (15 holes, in PBEsol); by 0.03 eV on average and 0.13 at most with a cutoff of 600 eV and exact projectors (9 holes, in r²SCAN). Between our thin slabs of one compound, the distance of the substrate's own lines from each other varies by up to about 0.4 eV (0.7 in SrTiO₃). No shift of a surface species from a free molecule was checked against measurements, and such a one also has the error of the face's vacuum level. The lines are for this coverage, and include the field of the species in the other cells. In three PBEsol tests outside metals, a quarter of the coverage moved a line by 0.14 to 0.37 eV, or 14 to 27% of the species' change to the vacuum level. A line also depends on its structure: bonds 0.02 Å shorter moved one molecule's Hf 4f by 0.22 eV.", "substrate": {"about": "Its own lines are of a hole on one atom near the clean slab's middle, which is only 5 Å under its outermost atoms, moved by their initial-state shifts to the mean of that element's atoms there.", "binding_energy_eV": {"Hf 4f7/2": {"r²SCAN": 20.8, "HSE06": 20.77, "PBEsol": 20.41}, "O 1s": {"r²SCAN": 534.71, "HSE06": 534.7, "PBEsol": 534.81}}, "standard_deviation_of_those_atoms'_levels_in_r²SCAN_eV": {"Hf": 0.02, "O": 0.16}, "electronic_permittivity_in_the_slab's_middle_in_r²SCAN": 4.3, "change_of_the_vacuum_level_from_the_clean_face's_in_r²SCAN_eV": 1.24}, "lines": [{"line": "Mo 3d5/2", "atom": "Mo1", "which_is": "Mo in MoO2Cl2, bonded to 2 O and 2 Cl, and to O of the surface", "atoms_like_it_with_itself": 1, "bond_lengths_ang": {"O": [1.68, 1.71], "Cl": [2.29, 2.63], "surface O": [1.98]}, "height_over_the_clean_face's_outermost_heavy_atom_ang": 1.5, "doubt": "Its energy was slow to settle, probably as electrons drifted into a level that the hole pulls down. So every functional's value may include some or all of that transfer, and a measured line may be split, or lie higher. The functionals differ by over 1 eV, which is far more than usual.", "binding_energy_eV": {"r²SCAN": 236.88, "HSE06": 237.63, "PBEsol": 236.34}, "shifts": [{"from": "free MoO2Cl2's Mo bonded to 2 O and 2 Cl", "eV": {"r²SCAN": -2.74, "HSE06": -2.65, "PBEsol": -2.8}, "initial-state_part_in_r²SCAN_eV": -1.1, "final-state_part_in_r²SCAN_eV": -1.64}], "in_r²SCAN": {"bader_charge_without_and_with_the_hole_e": [2.55, 2.24], "species'_gain_of_bader_electrons_with_the_hole": 0.42, "correction_for_the_hole's_images_already_included_eV": 3.42}}, {"line": "Cl 2p3/2", "atom": "Cl2", "which_is": "Cl in MoO2Cl2, bonded to Mo, and to Hf of the surface", "atoms_like_it_with_itself": 1, "bond_lengths_ang": {"Mo": [2.63], "surface Hf": [2.72]}, "hydrogen_bonds": ["accepted from N, 2.44 Å from the H"], "height_over_the_clean_face's_outermost_heavy_atom_ang": 1.2, "binding_energy_eV": {"r²SCAN": 202.79, "HSE06": 202.82, "PBEsol": 202.82}, "shifts": [{"from": "free MoO2Cl2's Cl bonded to Mo", "eV": {"r²SCAN": -3.76, "HSE06": -3.77, "PBEsol": -3.75}, "initial-state_part_in_r²SCAN_eV": -2.48, "final-state_part_in_r²SCAN_eV": -1.28}], "in_r²SCAN": {"bader_charge_without_and_with_the_hole_e": [-0.67, 0.02], "species'_gain_of_bader_electrons_with_the_hole": 0.19, "correction_for_the_hole's_images_already_included_eV": 3.38}}, {"line": "O 1s", "atom": "O3", "which_is": "O in MoO2Cl2, bonded to Mo", "atoms_like_it_with_itself": 2, "bond_lengths_ang": {"Mo": [1.71]}, "hydrogen_bonds": ["accepted from N, 2.18 Å from the H"], "height_over_the_clean_face's_outermost_heavy_atom_ang": 1.2, "binding_energy_eV": {"r²SCAN": 535.31, "HSE06": 535.35, "PBEsol": 535.35}, "shifts": [{"from": "the substrate's own line", "eV": {"r²SCAN": 0.6, "HSE06": 0.66, "PBEsol": 0.54}, "initial-state_part_in_r²SCAN_eV": 0.92, "final-state_part_in_r²SCAN_eV": -0.32}, {"from": "free MoO2Cl2's O bonded to Mo", "eV": {"r²SCAN": -3.08, "HSE06": -3.09, "PBEsol": -3.11}, "initial-state_part_in_r²SCAN_eV": -1.58, "final-state_part_in_r²SCAN_eV": -1.5}], "in_r²SCAN": {"bader_charge_without_and_with_the_hole_e": [-0.84, -0.57], "species'_gain_of_bader_electrons_with_the_hole": 0.26, "range_of_the_like_atoms'_initial-state_shifts_from_this_one_eV": [0.0, 0.14], "correction_for_the_hole's_images_already_included_eV": 3.44}}, {"line": "Cl 2p3/2", "atom": "Cl4", "which_is": "Cl in MoO2Cl2, bonded to Mo", "atoms_like_it_with_itself": 1, "bond_lengths_ang": {"Mo": [2.29]}, "height_over_the_clean_face's_outermost_heavy_atom_ang": 3.2, "binding_energy_eV": {"r²SCAN": 203.41, "HSE06": 203.46, "PBEsol": 203.44}, "shifts": [{"from": "free MoO2Cl2's Cl bonded to Mo", "eV": {"r²SCAN": -3.13, "HSE06": -3.13, "PBEsol": -3.13}, "initial-state_part_in_r²SCAN_eV": -1.92, "final-state_part_in_r²SCAN_eV": -1.21}], "in_r²SCAN": {"bader_charge_without_and_with_the_hole_e": [-0.51, 0.12], "species'_gain_of_bader_electrons_with_the_hole": 0.23, "correction_for_the_hole's_images_already_included_eV": 3.65}}, {"line": "Hf 4f7/2", "atom": "Hf5", "which_is": "surface Hf bonded to 5 O and N, and to Cl of the species", "atoms_like_it_with_itself": 1, "bond_lengths_ang": {"O": [2.06, 2.08, 2.09, 2.09, 2.24], "N": [2.21], "species Cl": [2.72]}, "height_over_the_clean_face's_outermost_heavy_atom_ang": -1.2, "binding_energy_eV": {"r²SCAN": 20.84, "HSE06": 20.83, "PBEsol": 20.43}, "shifts": [{"from": "the substrate's own line", "eV": {"r²SCAN": 0.04, "HSE06": 0.06, "PBEsol": 0.02}, "initial-state_part_in_r²SCAN_eV": -0.01, "final-state_part_in_r²SCAN_eV": 0.05}], "in_r²SCAN": {"bader_charge_without_and_with_the_hole_e": [2.61, 2.73], "correction_for_the_hole's_images_already_included_eV": 3.12}}, {"line": "O 1s", "atom": "O6", "which_is": "surface O bonded to 2 Hf, and to Mo of the species", "atoms_like_it_with_itself": 1, "bond_lengths_ang": {"Hf": [2.09, 2.12], "species Mo": [1.98]}, "hydrogen_bonds": ["accepted from O, 1.70 Å from the H"], "height_over_the_clean_face's_outermost_heavy_atom_ang": -0.4, "binding_energy_eV": {"r²SCAN": 535.32, "HSE06": 535.35, "PBEsol": 535.44}, "shifts": [{"from": "the substrate's own line", "eV": {"r²SCAN": 0.61, "HSE06": 0.65, "PBEsol": 0.62}, "initial-state_part_in_r²SCAN_eV": 0.62, "final-state_part_in_r²SCAN_eV": -0.01}], "in_r²SCAN": {"bader_charge_without_and_with_the_hole_e": [-1.24, -0.79], "correction_for_the_hole's_images_already_included_eV": 3.25}}], "agreement_of_the_functionals": {"shifts_whose_sign_they_agree_on": 6, "shifts_whose_sign_they_disagree_on": 0, "other_shifts_within_0.1_eV_of_zero_in_one_or_more": 1, "their_mean_span": "0.06 eV, or 3% of the shifts' mean size"}, "clean_face's_top_atoms'_binding_energies_in_r²SCAN_eV": ["Hf bonded to 5 O and N, 1.3 Å deep: 20.60", "O bonded to H and 2 Hf, 0.9 Å deep: 535.74", "Hf bonded to 6 O and N, 1.6 Å deep: 20.81", "O bonded to 2 Hf, 0.4 Å deep: 534.07", "O bonded to 3 Hf, 1.8 Å deep: 534.58", "O bonded to 4 Hf, 2.9 Å deep: 535.05"], "structure": {"about": "In Å, with z along the outward normal. The atoms with lines are numbered, and the rest of the species and the slab's nearest atoms follow.", "cell_ang": [[10.179, 0.0, 0.0], [0.0, 10.368, 0.0], [0.0, 0.0, 25.0]], "atoms": ["Mo1 0.00 0.00 0.00", "Cl2 2.54 -0.59 -0.32", "O3 -1.52 0.69 -0.35", "Cl4 0.75 1.34 1.70", "Hf5 1.82 -1.52 -2.76", "O6 0.19 -0.54 -1.90", "O -0.34 -1.48 0.73", "H -0.90 -1.83 -2.08", "O 2.96 0.09 -3.36", "O 1.24 -2.97 -4.15", "O 3.65 -2.49 -2.51", "Hf -0.40 1.08 -3.15", "H 0.47 -2.91 -0.68", "H -3.39 1.41 -1.21", "N 0.95 -3.15 -1.54", "O 0.70 -0.46 -4.39", "H 1.81 1.57 -1.18", "H 4.24 -1.80 -2.11", "O -1.50 -2.52 -2.43", "N 0.94 2.01 -1.49", "H 0.60 2.58 -0.73", "H 1.66 -3.82 -1.26", "O -2.13 0.07 -3.37", "O -1.44 2.77 -2.48", "N -4.08 2.08 -1.54", "O 5.40 -0.52 -1.96", "Hf 2.29 0.65 -5.34", "H -0.82 3.49 -2.15", "Hf -0.30 -4.18 -3.11", "Hf 0.08 -1.96 -5.78", "H -4.59 2.39 -0.72"]}, "run_times": ["the ground state of a slab in VASP, in PBEsol and then r²SCAN and then HSE06, with its answer to a field (133 atoms): 1,715 s on 16 vCPUs (Intel Xeon).", "a core hole of a slab in VASP, in PBEsol and then r²SCAN and then HSE06, 6 runs (133 atoms): 1,559 to 2,301 s each on 16 vCPUs (AMD EPYC, Intel Xeon)."]}